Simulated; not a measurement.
{"formula": "Sc3P", "space_group": "Pnma", "property": "shifts of the vibrations at Γ with pressure", "method": {"name": "harmonic modes at Γ, from force constants by perturbation theory in r²SCAN, in cells with 2% less and more volume, with the shape and atoms relaxed", "program": "The DFT code, with our own scripts for the modes and their slopes", "known_error": "In our only test on a metal, Sb, the slope was nearly twice the measured one, while in 14 insulators without moments, half of 62 measured slopes, all under 10 cm⁻¹ per GPa, were met within 0.4."}, "notes": ["A Grüneisen parameter is −d ln ν/d ln V, and a slope is that times the frequency over the bulk modulus, both at zero pressure and 0 K.", "In our tests, two codes' Grüneisen parameters differed by up to 0.15 for lines above 170 cm⁻¹, and mostly by up to 0.4 for those from 90 to 150, and none under 90 was compared. For a line near 90 cm⁻¹ that pressure softens fast, they were −5.9 and −4.4.", "In our tests on 20 non-magnetic metals in r²SCAN, 1.5 times the k-points along each axis changed the highest line's Grüneisen parameter by 3% or less in 18, and by 10 and 14% in the other two.", "The k-points can move a metal's low modes far: in our tests a denser mesh raised one by half in one metal, and made a large imaginary one real in another."], "caution": "Some of these results are doubtful; see the notes after them.", "values": {"highest_mode_slope_cm-1_per_GPa": 5.5, "highest_mode_gruneisen_parameter": 1.27, "least_gruneisen_parameter_of_modes_from_50_cm-1": -0.6, "modes": [{"frequency_cm-1": 100, "symmetry": "B1g", "allowed_in": "Raman", "gruneisen_parameter": -0.6, "slope_cm-1_per_GPa": -0.8, "kinetic_energy_and_motion": "Sc 100%"}, {"frequency_cm-1": 109, "symmetry": "B3g", "allowed_in": "Raman", "gruneisen_parameter": -0.2, "slope_cm-1_per_GPa": -0.2, "kinetic_energy_and_motion": "Sc 97%"}, {"frequency_cm-1": 112, "symmetry": "Ag", "allowed_in": "Raman", "gruneisen_parameter": 0.0, "slope_cm-1_per_GPa": -0.1, "kinetic_energy_and_motion": "Sc 95%"}, {"frequency_cm-1": 119, "symmetry": "Au", "allowed_in": "neither Raman nor infrared", "gruneisen_parameter": 0.9, "slope_cm-1_per_GPa": 1.4, "kinetic_energy_and_motion": "Sc 95%"}, {"frequency_cm-1": 121, "symmetry": "B1u", "allowed_in": "infrared", "gruneisen_parameter": 0.8, "slope_cm-1_per_GPa": 1.3, "kinetic_energy_and_motion": "Sc 81%, P 19%"}, {"frequency_cm-1": 135, "symmetry": "B2g", "allowed_in": "Raman", "gruneisen_parameter": 0.8, "slope_cm-1_per_GPa": 1.5, "kinetic_energy_and_motion": "Sc 97%"}, {"frequency_cm-1": 147, "symmetry": "B1g", "allowed_in": "Raman", "gruneisen_parameter": 2.5, "slope_cm-1_per_GPa": 4.8, "kinetic_energy_and_motion": "Sc 86%"}, {"frequency_cm-1": 152, "symmetry": "B2g", "allowed_in": "Raman", "gruneisen_parameter": 1.3, "slope_cm-1_per_GPa": 2.6, "kinetic_energy_and_motion": "Sc 62%, P 38%"}, {"frequency_cm-1": 155, "symmetry": "Ag", "allowed_in": "Raman", "gruneisen_parameter": 1.1, "slope_cm-1_per_GPa": 2.3, "kinetic_energy_and_motion": "Sc 91%"}, {"frequency_cm-1": 163, "symmetry": "Au", "allowed_in": "neither Raman nor infrared", "gruneisen_parameter": 1.8, "slope_cm-1_per_GPa": 3.9, "kinetic_energy_and_motion": "Sc 83%, P 17%"}, {"frequency_cm-1": 167, "symmetry": "B3u", "allowed_in": "infrared", "gruneisen_parameter": 1.3, "slope_cm-1_per_GPa": 2.9, "kinetic_energy_and_motion": "Sc 91%"}, {"frequency_cm-1": 170, "symmetry": "B3g", "allowed_in": "Raman", "gruneisen_parameter": 1.65, "slope_cm-1_per_GPa": 3.7, "kinetic_energy_and_motion": "Sc 78%, P 22%"}, {"frequency_cm-1": 170, "symmetry": "B2u", "allowed_in": "infrared", "gruneisen_parameter": 1.53, "slope_cm-1_per_GPa": 3.4, "kinetic_energy_and_motion": "Sc 99%"}, {"frequency_cm-1": 172, "symmetry": "Ag", "allowed_in": "Raman", "gruneisen_parameter": 0.84, "slope_cm-1_per_GPa": 1.9, "kinetic_energy_and_motion": "Sc 74%, P 26%"}, {"frequency_cm-1": 177, "symmetry": "B2g", "allowed_in": "Raman", "gruneisen_parameter": 0.37, "slope_cm-1_per_GPa": 0.9, "kinetic_energy_and_motion": "Sc 85%"}, {"frequency_cm-1": 186, "symmetry": "Au", "allowed_in": "neither Raman nor infrared", "gruneisen_parameter": 0.97, "slope_cm-1_per_GPa": 2.4, "kinetic_energy_and_motion": "Sc 94%"}, {"frequency_cm-1": 188, "symmetry": "B3g", "allowed_in": "Raman", "gruneisen_parameter": 1.34, "slope_cm-1_per_GPa": 3.3, "kinetic_energy_and_motion": "Sc 85%, P 15%"}, {"frequency_cm-1": 189, "symmetry": "B1u", "allowed_in": "infrared", "gruneisen_parameter": 0.64, "slope_cm-1_per_GPa": 1.6, "kinetic_energy_and_motion": "Sc 88%"}, {"frequency_cm-1": 197, "symmetry": "Au", "allowed_in": "neither Raman nor infrared", "gruneisen_parameter": 1.15, "slope_cm-1_per_GPa": 3.0, "kinetic_energy_and_motion": "Sc 99%"}, {"frequency_cm-1": 198, "symmetry": "Ag", "allowed_in": "Raman", "gruneisen_parameter": 0.41, "slope_cm-1_per_GPa": 1.1, "kinetic_energy_and_motion": "Sc 58%, P 42%"}, {"frequency_cm-1": 200, "symmetry": "B1u", "allowed_in": "infrared", "gruneisen_parameter": 1.51, "slope_cm-1_per_GPa": 4.0, "kinetic_energy_and_motion": "Sc 96%"}, {"frequency_cm-1": 200, "symmetry": "B2u", "allowed_in": "infrared", "gruneisen_parameter": 1.69, "slope_cm-1_per_GPa": 4.5, "kinetic_energy_and_motion": "Sc 100%"}, {"frequency_cm-1": 205, "symmetry": "B1g", "allowed_in": "Raman", "gruneisen_parameter": 1.22, "slope_cm-1_per_GPa": 3.3, "kinetic_energy_and_motion": "Sc 91%"}, {"frequency_cm-1": 207, "symmetry": "B2g", "allowed_in": "Raman", "gruneisen_parameter": 1.66, "slope_cm-1_per_GPa": 4.5, "kinetic_energy_and_motion": "Sc 97%"}, {"frequency_cm-1": 209, "symmetry": "B3u", "allowed_in": "infrared", "gruneisen_parameter": 1.25, "slope_cm-1_per_GPa": 3.4, "kinetic_energy_and_motion": "Sc 95%"}, {"frequency_cm-1": 218, "symmetry": "B2u", "allowed_in": "infrared", "gruneisen_parameter": 0.76, "slope_cm-1_per_GPa": 2.2, "kinetic_energy_and_motion": "Sc 80%, P 20%"}, {"frequency_cm-1": 218, "symmetry": "B3u", "allowed_in": "infrared", "gruneisen_parameter": 1.29, "slope_cm-1_per_GPa": 3.7, "kinetic_energy_and_motion": "Sc 72%, P 28%"}, {"frequency_cm-1": 225, "symmetry": "Ag", "allowed_in": "Raman", "gruneisen_parameter": 1.07, "slope_cm-1_per_GPa": 3.2, "kinetic_energy_and_motion": "Sc 100%"}, {"frequency_cm-1": 225, "symmetry": "B3u", "allowed_in": "infrared", "gruneisen_parameter": 1.09, "slope_cm-1_per_GPa": 3.2, "kinetic_energy_and_motion": "Sc 86%"}, {"frequency_cm-1": 233, "symmetry": "B1g", "allowed_in": "Raman", "gruneisen_parameter": 1.29, "slope_cm-1_per_GPa": 4.0, "kinetic_energy_and_motion": "Sc 95%"}, {"frequency_cm-1": 237, "symmetry": "B3g", "allowed_in": "Raman", "gruneisen_parameter": 1.43, "slope_cm-1_per_GPa": 4.5, "kinetic_energy_and_motion": "Sc 94%"}, {"frequency_cm-1": 253, "symmetry": "B1u", "allowed_in": "infrared", "gruneisen_parameter": 0.83, "slope_cm-1_per_GPa": 2.8, "kinetic_energy_and_motion": "Sc 90%"}, {"frequency_cm-1": 262, "symmetry": "B3u", "allowed_in": "infrared", "gruneisen_parameter": 1.09, "slope_cm-1_per_GPa": 3.7, "kinetic_energy_and_motion": "P 54%, Sc 46%; stretches Sc–P"}, {"frequency_cm-1": 263, "symmetry": "B1g", "allowed_in": "Raman", "gruneisen_parameter": 1.89, "slope_cm-1_per_GPa": 6.5, "kinetic_energy_and_motion": "P 71%, Sc 29%; stretches Sc–P"}, {"frequency_cm-1": 267, "symmetry": "B2g", "allowed_in": "Raman", "gruneisen_parameter": 1.25, "slope_cm-1_per_GPa": 4.4, "kinetic_energy_and_motion": "Sc 95%"}, {"frequency_cm-1": 274, "symmetry": "Au", "allowed_in": "neither Raman nor infrared", "gruneisen_parameter": 2.14, "slope_cm-1_per_GPa": 7.8, "kinetic_energy_and_motion": "P 71%, Sc 29%; stretches Sc–P"}, {"frequency_cm-1": 279, "symmetry": "Ag", "allowed_in": "Raman", "gruneisen_parameter": 1.44, "slope_cm-1_per_GPa": 5.3, "kinetic_energy_and_motion": "P 56%, Sc 44%; stretches Sc–P"}, {"frequency_cm-1": 280, "symmetry": "B2u", "allowed_in": "infrared", "gruneisen_parameter": 2.34, "slope_cm-1_per_GPa": 8.6, "kinetic_energy_and_motion": "P 60%, Sc 40%; stretches Sc–P"}, {"frequency_cm-1": 287, "symmetry": "B2g", "allowed_in": "Raman", "gruneisen_parameter": 1.04, "slope_cm-1_per_GPa": 3.9, "kinetic_energy_and_motion": "P 57%, Sc 43%; stretches Sc–P"}, {"frequency_cm-1": 289, "symmetry": "B1u", "allowed_in": "infrared", "gruneisen_parameter": 1.2, "slope_cm-1_per_GPa": 4.6, "kinetic_energy_and_motion": "P 50%, Sc 50%; stretches Sc–P"}, {"frequency_cm-1": 297, "symmetry": "B3g", "allowed_in": "Raman", "gruneisen_parameter": 2.28, "slope_cm-1_per_GPa": 8.9, "kinetic_energy_and_motion": "P 54%, Sc 46%; stretches Sc–P"}, {"frequency_cm-1": 325, "symmetry": "B1u", "allowed_in": "infrared", "gruneisen_parameter": 1.27, "slope_cm-1_per_GPa": 5.5, "kinetic_energy_and_motion": "P 86%; stretches Sc–P"}, {"frequency_cm-1": 326, "symmetry": "B2g", "allowed_in": "Raman", "gruneisen_parameter": 1.39, "slope_cm-1_per_GPa": 6.0, "kinetic_energy_and_motion": "P 78%, Sc 22%; stretches Sc–P"}, {"frequency_cm-1": 332, "symmetry": "B3u", "allowed_in": "infrared", "gruneisen_parameter": 1.22, "slope_cm-1_per_GPa": 5.3, "kinetic_energy_and_motion": "P 71%, Sc 29%; stretches Sc–P"}, {"frequency_cm-1": 332, "symmetry": "Ag", "allowed_in": "Raman", "gruneisen_parameter": 1.27, "slope_cm-1_per_GPa": 5.5, "kinetic_energy_and_motion": "P 62%, Sc 38%; stretches Sc–P"}], "bulk_modulus_GPa": 76, "percent_change_of_axes_for_1_percent_of_volume": {"a": 0.17, "b": 0.35, "c": 0.48}}, "structure": {"cell": {"a": 6.788, "b": 8.436, "c": 5.767}, "sites": [["Sc", "4c", 0.0268, 0.25, 0.1419], ["Sc", "8d", 0.1752, 0.0505, 0.6503], ["P", "4c", 0.3734, 0.25, 0.9279]], "relaxed_in": "r²SCAN", "starting_structure": "a calculated one from the Materials Project"}, "ground_state": {"method": "r²SCAN", "program": "dft", "energy_above_hull_meV_per_atom": 0, "magnetic_order": "none"}, "notes_on_the_results": {"notes": ["If it's really a metal, free electrons largely hide the infrared lines.", "A separate calculation of its harmonic spectrum, by frozen waves, found no imaginary mode at its own wavevectors."]}, "run_times": {"this_property": ["r²SCAN relaxation in a fixed cell, 6 runs (16 atoms, 280 k-points): from 17 s to 61 s (both of those: 4 steps) on 16 vCPUs, summing to 3.5 min.", "r²SCAN DFPT Γ-point phonons with their ground state, 3 runs (16 atoms, 280 k-points): 32 to 36 min each on 16 vCPUs (Intel Xeon), summing to 1.7 h.", "Together these used 28 vCPU-hours."]}}